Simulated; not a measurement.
{"formula": "Na3Tm2ScTe6", "space_group": "C2/m", "property": "effective masses", "method": {"name": "r²SCAN+rVV10 without spin–orbit coupling or phonons, as the bare bands' conductivity masses, averaged over each edge's carriers at 300 K", "program": "Our DFT code and BoltzTraP2 26.3.1", "known_error": "We have no test with 4f electrons in the core, and in our tests against HSE06 with spin–orbit coupling, r²SCAN's mean masses were 8% off for the electrons of 12 semiconductors and 13% off for the holes of nine, which were mostly too light."}, "notes": ["A carrier's mass is the harmonic mean over directions.", "The distance to the next band is the least at one k-point, among the states within 0.1 eV of the edge.", "Spin–orbit coupling on its heavy atoms can change the masses markedly.", "Real 4f levels, which are left out, can lie within the gap, and then take the place of a band edge.", "Coordinates of k are in the reciprocal axes of the conventional cell.", "The remaining notes are on the crystal's structure and ground state.", "Tm is calculated as trivalent, with its 4f electrons held in the core, so their moment and levels are left out. Its PAW file is pslibrary's, regenerated with an added f projector that was set by agreement with VASP.", "Tm's empty 4f level may really lie below the conduction band, and narrow the gap.", "The gap in r²SCAN+rVV10 is typically 20 to 30% too narrow, by our tests.", "With spin–orbit coupling a gap in r²SCAN+rVV10 is usually too narrow, so it needn't be nearer the real one than the gap without.", "The ground state's values with spin–orbit coupling are our DFT code's without it, plus the changes that VASP finds in r²SCAN, since our DFT code can't add it with our PAW files that hold 4f electrons in the core."], "caution": "The crystal's structure or ground state is in some doubt; see the notes after the results.", "values": {"electron_mass_mₑ": 0.57, "electron_masses_by_direction_mₑ": {"along b": 0.47, "at 4° from a": 0.5, "at 4° from the normal to the ab plane": 0.87}, "electron_density_of_states_mass_mₑ": 1.5, "effective_density_of_conduction_states_at_300_K_per_cm3": 4.4e+19, "conduction_bottom_at": "zone-boundary point k = (0, 1, 0)", "distance_to_the_next_conduction_band_eV": 0.2, "hole_mass_mₑ": 0.47, "hole_masses_by_direction_mₑ": {"along a": 0.33, "along b": 0.33, "normal to the ab plane": 2.7}, "hole_density_of_states_mass_mₑ": 1.0, "effective_density_of_valence_states_at_300_K_per_cm3": 2.5e+19, "valence_top_at": "Γ", "distance_to_the_next_valence_band_eV": 0.0}, "structure": {"cell": {"a": 7.446, "b": 12.897, "c": 7.817, "beta": 108.52}, "sites": [["Na", "2a", 0, 0, 0], ["Na", "4g", 0, 0.3306, 0], ["Tm", "4h", 0, 0.1663, 0.5], ["Sc", "2d", 0, 0.5, 0.5], ["Te", "4i", 0.2512, 0, 0.7292], ["Te", "8j", 0.239, 0.3372, 0.729]], "relaxed_in": "r²SCAN+rVV10", "starting_structure": "a calculated one from the Alexandria database"}, "ground_state": {"method": "r²SCAN+rVV10", "program": "our DFT code", "energy_above_hull_meV_per_atom": 3, "magnetic_order_without_4f_moments": "none"}, "notes_on_the_results": {"notes": ["Two bands meet at the valence top, to within 5 meV.", "The remaining notes are on the crystal's structure and ground state.", "The ground state's band edges weren't searched for again with spin–orbit coupling, so its gap with that may be too wide."]}, "run_times": {"this_property": ["Our DFT code, r²SCAN+rVV10 single point with band energies, 6 runs (12 atoms, 3×3×3 k-mesh): from 5 s (bands at 53 k-points) to 44 s (bands at 260 k-points) on 16 vCPUs, summing to 2.0 min.", "BoltzTraP2, band interpolation and Boltzmann transport (12 atoms, 6 bands, 761 irreducible k-points): 28 s on 4 vCPUs (Intel Xeon).", "Together these used 35 vCPU-minutes."]}}